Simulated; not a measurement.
{"formula": "SrHgF4", "space_group": "P4/mmm", "property": "refractive index and optical absorption", "method": {"name": "r²SCAN by independent particles, moved to HSE06's gap, without excitons, local fields, phonons or spin–orbit coupling", "program": "dft", "known_error": "In our tests on 54 crystals with direct gaps over 1.2 eV, it missed the refractive index measured below the gap by 3% on average, while Abbe numbers were about a quarter too high, and absorption near the edge was often only half the measured."}, "notes": ["If p, d or f levels of Hg form a band edge, spin–orbit coupling mixes them, which can brighten a weak or forbidden transition, though not one that parity forbids.", "The onsets rest on HSE06's gap, which is too narrow in such halides, and leave out excitons, which lower a real edge and so take back part of that error. In our tests on five, that gap lay from 1.5 eV under the measured edge of absorption to 0.3 above it.", "The remaining notes are on the crystal's structure and ground state.", "The gap of a halide in r²SCAN is typically 25 to 35% too narrow, by our tests.", "With spin–orbit coupling a gap in r²SCAN is usually too narrow, so it needn't be nearer the real one than the gap without."], "caution": "Some of these results are doubtful; see the notes after them.", "structure": {"cell": {"a": 4.013, "c": 5.659}, "sites": [["Sr", "1a", 0, 0, 0], ["Hg", "1d", 0.5, 0.5, 0.5], ["F", "4i", 0, 0.5, 0.2576]], "relaxed_in": "r²SCAN", "starting_structure": "a calculated one from the Alexandria database"}, "values": {"refractive_index_at_long_wavelengths": 1.61, "electronic_permittivity": 2.59, "refractive_index_at_589_nm": 1.63, "refractive_index_at_589_nm_by_polarisation": {"across c": 1.63, "along c": 1.62}, "birefringence_at_long_wavelengths": 0.008, "birefringence_at_589_nm": 0.009, "abbe_number": 47, "onset_of_direct_absorption_at_1_per_μm_eV": 5.34, "onset_above_band_gap_eV": 1.05, "onset_of_direct_absorption_at_10_per_μm_eV": 5.65, "direct_absorption_at_589_nm_per_μm": 0, "efficiency_of_an_ideal_solar_cell_0.5_μm_thick_by_direct_absorption_percent": 0.0}, "ground_state": {"method": "r²SCAN", "program": "dft", "energy_above_hull_meV_per_atom": 11, "magnetic_order": "none"}, "notes_on_the_results": {"notes": ["Every transition is moved up by 1.37 eV, which makes the least direct gap 4.37 eV, as in HSE06. The band gap in HSE06 is 4.30 eV, and without phonons nothing is absorbed between the two.", "The transition across r²SCAN's least direct gap, at Γ, is forbidden or nearly so: its Kane energy 2|p|²/m is under 0.01 eV. The first transition at that point whose mean Kane energy is 1 eV or more lies 1.00 eV higher.", "Direct absorption that is under 1 per μm, but can still matter in a thick piece, begins at the least direct gap of 4.37 eV.", "The polarisations' onsets lie close together: their spread, from where one reaches 1 per μm to where all do, is 0.02 eV.", "Up to 11 eV, the mean ε₂, smoothed by 0.1 eV, has peaks of 1.5 at 6.9 eV and 2.0 at 8.3 eV.", "Spin–orbit coupling, which is left out, narrows the least direct gap by 0.23 eV, and may move the onsets by as much."]}, "run_times": {"this_property": ["HSE06 single point with band energies (6 atoms, 108 k-points, bands at 4 k-points): 10 s on 16 vCPUs (Intel Xeon).", "r²SCAN single point with independent-particle optics (6 atoms, 245 k-points, 54 bands, k·p interpolation between the k-points): 14 s on 4 vCPUs (AMD EPYC).", "r²SCAN single point with independent-particle optics (6 atoms, 245 k-points, 1 k-point for the optics, 16 empty bands): 3 s on 4 vCPUs (AMD EPYC).", "Together these used 3.8 vCPU-minutes."]}}